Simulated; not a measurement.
{"title": "Solution and diffusion of H in amorphous Ti₄₂C₁₇N₄₁", "host": "amorphous Ti₄₂C₁₇N₄₁", "guest": "H", "method": "Plane-wave PAW DFT in VASP 6.6.1, as means over periodic cells of 100 to 120 atoms that learned potentials quenched. The learned potential PET-MAD-S 1.6 mapped the guest's sites and hops. r²SCAN chose among them, and relaxed the lowest site and the highest saddle. PBEsol and RPBE are single points on those structures, scaled to their own volumes of the host, and may themselves prefer others. The searches, relaxations and vibrations used 400 eV, the k-point (¼, ¼, ¼), Gaussian smearing of 0.15 eV and, for most elements, cheaper PAW files. The final single points used 500 eV, a shifted 2×2×2 mesh and smearing of 0.1 eV, extrapolated to none, with the files H_GW, C_GW_new, N_GW_new, Ti_sv. Atoms were moved without spin. r²SCAN's final run was repeated from starting moments for the glass alone, and for another structure if that or a rough test of its own gained over 0.01 eV. The lower counts, and the other methods have no spin. r²SCAN favours moments, so a few μB in a cell needn't mean that the real glass is magnetic. The potential's own forces on the glass alone were subtracted from it, and we added weak springs against the glass's rearrangements, which it puts too low. Sites and tops were ranked by DFT's single points, less the potential's estimate of their further relaxation, and it also chose the steps of DFT's relaxations. The highest saddle was converged on DFT's forces, has a negative curvature along its mode, and was relaxed to both sides. The energies of the other sites and tops are r²SCAN's single points at structures that the potential relaxed, and so are too high, and can lie over the converged saddle. The chain's neighbours and jumps are all the potential's, and its sample of places is spread evenly over the potential's ranking.", "lab_check": "This sort of case hasn't been checked against measurements. For H in metallic glasses, the same calculation mostly gave barriers that were too high, by 30 to 80%, and too low a D.", "known_errors": "Six cells with H, O or F were repeated in r²SCAN in four ways: on a 3×3×3 mesh, at 600 eV with more exact PAW files, relaxed on the final settings, and in a second program (our DFT code). The activation energy of diffusion moved by at most 0.08 eV or 6%, and the solution energy by at most 0.03 eV or 14% for H, and 0.11 eV or 3% for O and F. The search can err by more. A harder map, from another seed, changed neither energy in three cells with H. In six with O or F it left the solution energy alone, and changed the activation energy by −7 to +3%, or once by −13% through a fall of the glass's own. In three with Cl it moved the solution energy by −0.9 to +0.2 eV (up to 70%), and the activation energy by −8 to +39%. Relaxing four more sites in DFT gave a lower total energy in 2 of 12 cells with O or F, by 8 and 24% of the activation energy, perhaps through falls of the glass's own. No other guest had these tests. They came before a further search, with the guest in each host atom's place, which a cell names if it had it. Between the cells of one glass, the activation energy of diffusion has a standard deviation of about 15%. The solution energy's is 0.06 eV for H in alloys and 0.2 eV in nitrides and carbides (of a typical 0.4 eV), 0.2 to 0.3 eV for N, O and F (about 10%), 0.3 to 0.4 eV for B, C and Cl (35 to 50%), and 0.2, 0.45 and 0.7 eV for He, S and Ar (about 20%). Br's is 0.7 eV, as large as its typical value. A smaller difference between two hosts may be chance.", "the_host": {"cells": "3 periodic cells with no surface, chosen from four or five for a low energy and no strong Bragg peak, though so small a cell can be partly ordered or demixed. Learned potentials quenched them from the melt (NEP89, under 1 GPa, at about 100 K/ps; PET-MAD-S 1.6 at about 800 K/ps), with springs to keep hot anions from pairing. The learned PET-MAD-S 1.6 annealed each briefly and kept whichever of 380 or more local disturbances, swaps of unlike atoms among them, lowered it, and r²SCAN relaxed it to about zero stress, in our DFT code, which also gave its density and modulus. Such a glass can still settle further, and a deposited film can be more porous, less pure or crystalline.", "atoms_in_a_cell": {"C": 20, "N": 50, "Ti": 50}, "density_g_cm3": 4.28, "rough_bulk_modulus_GPa": 150.0}, "definitions": "The guest is one added, neutral atom in a cell of fixed size. No atom is taken out, so a slow reaction with the film could end lower. Its solution energy is that of the lowest site found, over the glass and one atom's share of H₂ gas, in the same method. The activation energy of permeation is that of the highest saddle on the lowest chain of hops found that repeats without end, in whichever direction is easiest, from the same zero, and can be negative. That of diffusion is the difference of the two. Both are for a dilute guest that has found the lowest site, with no pores, surfaces or other guests, and none of the three includes vibrations. A chain restores the glass once in each period, so any easier way that leaves it changed, as by trading places with its atoms, is missed. Sites at which the potential shows that the glass has had a fall of its own aren't used. Where DFT still finds that the glass's moves at the site or the saddle lower it without the guest, that energy counts from the lower glass. The guest's own damage can hide such a fall, and none is taken out of the total energies of the chain and the other places. Vibrations are the guest's own, harmonic, with the host held, and at the saddle the two highest count. All three can be real there, since the unstable mode also moves the host. A zero-point term is to be added to its energy. D can be off by several orders of magnitude, and by most when cold. It's the chain's mean squared jump times the quantum harmonic rate from the lowest site over the highest saddle, with no tunnelling, no other sites filled and no other saddles. Its mean over the cells is geometric. A partial volume comes from the rise in pressure and the host's rough bulk modulus, and so does the estimated change at a relaxed volume, which isn't included in any value. Neighbours are at most 15% farther than the nearest atom, or 28% once each distance is divided by the sum of the two covalent radii. atoms_near gives the x, y and z from the guest, in Å, of the atoms within 3.4 Å. Charges are Bader's.", "means_over_the_cells": {"solution_energy_eV": {"r²SCAN": -0.53, "PBEsol": -0.68, "RPBE": -0.32}, "activation_energy_of_permeation_eV": {"r²SCAN": 1.14, "PBEsol": 0.85, "RPBE": 1.16}, "activation_energy_of_diffusion_eV": {"r²SCAN": 1.67, "PBEsol": 1.53, "RPBE": 1.49}, "zero-point_terms_eV": {"r²SCAN": {"solution_energy": 0.16, "activation_energy_of_permeation": 0.06, "activation_energy_of_diffusion": -0.11}}, "log10_of_D_in_m²_per_s": {"25 °C": {"r²SCAN": -33.1, "PBEsol": -30.8, "RPBE": -30.0, "spread": 3.1}, "100 °C": {"r²SCAN": -27.7, "PBEsol": -25.9, "RPBE": -25.2, "spread": 2.5}, "400 °C": {"r²SCAN": -18.1, "PBEsol": -17.1, "RPBE": -16.7, "spread": 1.4}}, "log10_of_the_ideal_gas's_pressure_in_bar_that_half_fills_the_lowest_site": {"25 °C": {"r²SCAN": -7.1, "PBEsol": -12.1, "RPBE": -0.1, "spread": 12.0}, "100 °C": {"r²SCAN": -4.3, "PBEsol": -8.3, "RPBE": 1.3, "spread": 9.6}, "400 °C": {"r²SCAN": 0.8, "PBEsol": -1.5, "RPBE": 3.9, "spread": 5.3}}}, "methods_agree_on_the_sign_of": {"solution_energy": true, "activation_energy_of_permeation": true}, "methods'_spread_as_a_%_of_the_activation_energy_of_diffusion": 11, "by_cell": {"cell 1": {"search": "On the potential, 450 starts, 100 shakes of the lower sites and 434 rough paths gave sites at 160 places over 1 Å apart, and 76 saddles.", "solution_energy_eV": {"r²SCAN": -0.65, "PBEsol": -0.76, "RPBE": -0.46}, "activation_energy_of_permeation_eV": {"r²SCAN": 1.04, "PBEsol": 0.8, "RPBE": 1.02}, "activation_energy_of_diffusion_eV": {"r²SCAN": 1.69, "PBEsol": 1.56, "RPBE": 1.48}, "r²SCAN": {"lowest_site": {"neighbours_Å": "C 1.10, Ti 2.34", "charge_e": 0.04, "cell's_moment_μB": {"with_the_guest": 0.0, "glass_alone": 0.0}, "wavenumbers_per_cm": "667, 1258, 2839", "partial_volume_Å³": -0.6, "estimated_change_at_a_relaxed_volume_eV": 0.0, "host's_largest_move_Å": "C 0.30", "without_the_guest": "the glass relaxes back", "atoms_near": "C -0.34 0.66 -0.82; C -1.29 1.62 -0.58; C 0.18 0.45 -2.15; Ti 1.24 -1.22 -1.57; N 0.08 -2.49 -0.30; N 0.53 1.64 1.99; C -0.78 1.83 1.77; C -1.68 1.98 0.74; N 2.17 -1.25 1.50; Ti -1.38 -2.26 -1.77; Ti -1.26 -2.73 1.19; N 3.01 0.26 -1.45; Ti -2.10 1.08 -2.40; Ti 2.22 0.36 2.52; N -1.71 -0.52 2.88"}, "highest_saddle": {"neighbours_Å": "C 1.11, Ti 1.81", "charge_e": -0.08, "cell's_moment_μB": {"with_the_guest": 0.0, "glass_alone": 0.0}, "wavenumbers_per_cm": "207i, 1511, 2752", "partial_volume_Å³": 8.2, "estimated_change_at_a_relaxed_volume_eV": -0.02, "host's_largest_move_Å": "C 0.34", "without_the_guest": "the glass relaxes back", "atoms_near": "C -0.95 0.33 -0.46; Ti 1.42 1.08 -0.26; C -1.72 -0.52 0.42; N 1.53 -0.53 1.18; N 1.41 -0.29 -1.76; Ti -0.30 -2.09 1.13; N 0.43 2.08 1.26; Ti -0.33 0.73 -2.37; C -2.06 -0.17 1.69; N 0.54 2.37 -1.44; Ti 1.98 -1.97 -0.44; C 0.05 -2.64 -1.01; Ti -1.97 -1.60 -1.34; Ti -0.94 2.84 -0.09; Ti 2.04 1.41 2.29"}, "total_energies_over_the_lowest_site's_on_the_searches'_settings_eV": {"an_even_sample_of_the_places": [["1 C, 2 Ti", 0.65], ["2 Ti", 0.98], ["1 N, 2 Ti", 1.1], ["1 N, 4 Ti", 1.13], ["2 Ti", 1.58], ["1 N, 4 Ti", 1.42], ["1 N, 3 Ti", 1.67], ["2 Ti", 1.95], ["1 N, 3 Ti", 2.2], ["1 N, 3 Ti", 3.11]], "one_period_of_the_chain": [{"from": "1 C, 2 Ti", "site_eV": 1.55, "jump_Å": 1.9, "through": "1 C, 2 Ti", "converged_saddle_eV": 1.71}, {"from": "1 C, 2 Ti", "site_eV": 1.27, "jump_Å": 1.7, "saddle": "none on the potential"}, {"from": "1 C, 3 Ti", "site_eV": 0.49, "jump_Å": 2.3, "through": "1 C, 2 Ti", "top_eV": 1.43}, {"from": "2 Ti", "site_eV": 0.98, "jump_Å": 2.1, "through": "1 C, 3 Ti", "top_eV": 1.55}, {"from": "1 C, 3 Ti", "site_eV": 0.88, "jump_Å": 0.6, "through": "1 C, 2 Ti", "top_eV": 1.17}, {"from": "1 C, 1 Ti", "site_eV": 0.81, "jump_Å": 2.1, "through": "1 C, 1 Ti", "top_eV": 1.52}, {"from": "1 C, 1 Ti", "site_eV": 1.2, "jump_Å": 1.2, "through": "2 C, 2 Ti", "top_eV": 1.38}, {"from": "1 C, 2 Ti", "site_eV": 1.03, "jump_Å": 2.2, "through": "1 C, 1 N, 2 Ti", "top_eV": 1.71}, {"from": "1 N, 2 Ti", "site_eV": 1.1, "jump_Å": 1.2, "through": "2 N, 2 Ti", "top_eV": 1.44}, {"from": "1 N, 3 Ti", "site_eV": 1.08, "jump_Å": 2.6, "through": "2 N, 2 Ti", "top_eV": 1.69}, {"from": "1 N, 2 Ti", "site_eV": 1.04, "jump_Å": 0.9, "through": "1 C, 1 N, 1 Ti", "top_eV": 1.39}, {"from": "1 C, 2 Ti", "site_eV": 1.19, "jump_Å": 2.3, "through": "1 C, 2 Ti", "top_eV": 1.34}, {"from": "1 C, 4 Ti", "site_eV": 1.13, "jump_Å": 1.1, "through": "1 C, 3 Ti", "top_eV": 1.29}, {"from": "1 C, 3 Ti", "site_eV": 1.12, "jump_Å": 1.7, "through": "1 C, 3 Ti", "top_eV": 1.75}, {"from": "1 C, 4 Ti", "site_eV": 1.58, "jump_Å": 1.7, "through": "1 C, 3 Ti", "top_eV": 1.64}, {"from": "1 C, 2 Ti", "site_eV": 1.1, "jump_Å": 0.8, "through": "1 C, 3 Ti", "top_eV": 1.18}, {"from": "3 Ti", "site_eV": 0.92, "jump_Å": 2.6, "through": "1 C, 2 Ti", "top_eV": 1.66}]}}}, "cell 2": {"search": "On the potential, 450 starts, 100 shakes of the lower sites and 539 rough paths gave sites at 157 places over 1 Å apart, and 40 saddles. No saddles were found to join 1 of the paths that were refined, which count by their highest points.", "solution_energy_eV": {"r²SCAN": -0.41, "PBEsol": -0.71, "RPBE": -0.23}, "activation_energy_of_permeation_eV": {"r²SCAN": 1.13, "PBEsol": 0.86, "RPBE": 1.22}, "activation_energy_of_diffusion_eV": {"r²SCAN": 1.54, "PBEsol": 1.57, "RPBE": 1.45}, "r²SCAN": {"lowest_site": {"neighbours_Å": "N 1.02", "charge_e": 0.43, "cell's_moment_μB": {"with_the_guest": 0.0, "glass_alone": 0.0}, "wavenumbers_per_cm": "705, 1081, 3242", "partial_volume_Å³": -2.8, "estimated_change_at_a_relaxed_volume_eV": 0.0, "host's_largest_move_Å": "Ti 0.20", "without_the_guest": "the glass relaxes back", "atoms_near": "N -0.93 -0.24 -0.36; C -1.99 0.45 0.29; N 2.05 -0.11 -0.47; Ti 1.82 1.62 0.54; N 0.38 2.08 -1.34; Ti -1.47 1.15 -1.82; C -1.80 1.86 0.31; Ti 1.48 0.71 -2.25; Ti -0.86 -1.76 -1.98; N 1.64 0.57 2.36; N -3.04 -0.31 0.77; N 0.06 -0.21 -3.16; N -1.92 -2.64 -0.50"}, "highest_saddle": {"neighbours_Å": "N 1.30, Ti 1.83, Ti 2.10", "charge_e": -0.06, "cell's_moment_μB": {"with_the_guest": 0.0, "glass_alone": 0.0}, "wavenumbers_per_cm": "944i, 708, 1576", "partial_volume_Å³": 1.5, "estimated_change_at_a_relaxed_volume_eV": 0.0, "host's_largest_move_Å": "Ti 0.18", "without_the_guest": "the glass relaxes back", "atoms_near": "N -0.73 -0.10 -1.08; Ti 0.10 1.79 -0.32; N 0.28 -1.76 1.08; Ti 1.28 -0.06 1.66; C -0.63 0.98 -2.05; Ti -0.84 -2.24 -0.57; N 1.68 1.76 0.91; Ti -2.62 0.83 -1.00; N -1.61 2.47 -0.03; N -2.86 -0.25 0.65; Ti 0.41 -0.52 -2.93; N 2.17 -1.27 -2.17"}, "total_energies_over_the_lowest_site's_on_the_searches'_settings_eV": {"an_even_sample_of_the_places": [["1 C", 0.96], ["1 N, 1 Ti", 0.82], ["3 Ti", 0.97], ["1 N, 3 Ti", 1.07], ["1 C, 3 Ti", 1.34], ["1 N, 4 Ti", 1.39], ["1 C, 3 Ti", 1.7], ["1 C, 3 Ti", 1.99], ["1 C, 2 Ti", 2.08], ["1 N, 3 Ti", 2.48]], "one_period_of_the_chain": [{"from": "2 Ti", "site_eV": 0.7, "jump_Å": 2.3, "through": "1 N, 2 Ti", "converged_saddle_eV": 1.59}, {"from": "1 N, 3 Ti", "site_eV": 1.56, "jump_Å": 0.9, "through": "1 N, 3 Ti", "converged_saddle_eV": 1.59}, {"from": "1 N, 3 Ti", "site_eV": 1.44, "jump_Å": 1.6, "saddle": "none on the potential"}, {"from": "1 N, 1 Ti", "site_eV": 0.34, "jump_Å": 2.4, "through": "1 N, 3 Ti", "top_eV": 1.17}, {"from": "1 N, 2 Ti", "site_eV": 0.51, "jump_Å": 2.3, "through": "1 C, 1 N, 2 Ti", "top_eV": 1.36}, {"from": "1 C, 2 Ti", "site_eV": 0.58, "jump_Å": 2.4, "through": "1 C, 1 Ti", "top_eV": 1.22}, {"from": "1 C, 2 Ti", "site_eV": 0.69, "jump_Å": 2.7, "through": "2 C, 1 Ti", "top_eV": 1.36}, {"from": "1 C, 2 Ti", "site_eV": 0.5, "jump_Å": 1.4, "through": "1 C, 2 Ti", "top_eV": 0.84}]}}}, "cell 3": {"search": "On the potential, 450 starts, 100 shakes of the lower sites and 309 rough paths gave sites at 144 places over 1 Å apart, and 8 saddles.", "solution_energy_eV": {"r²SCAN": -0.54, "PBEsol": -0.57, "RPBE": -0.29}, "activation_energy_of_permeation_eV": {"r²SCAN": 1.24, "PBEsol": 0.89, "RPBE": 1.25}, "activation_energy_of_diffusion_eV": {"r²SCAN": 1.78, "PBEsol": 1.46, "RPBE": 1.54}, "r²SCAN": {"lowest_site": {"neighbours_Å": "C 1.10", "charge_e": 0.01, "cell's_moment_μB": {"with_the_guest": 0.0, "glass_alone": 0.0}, "wavenumbers_per_cm": "744, 1177, 2829", "partial_volume_Å³": -0.4, "estimated_change_at_a_relaxed_volume_eV": 0.0, "host's_largest_move_Å": "C 0.26", "without_the_guest": "the glass relaxes back", "atoms_near": "C 0.44 0.93 -0.40; N 1.20 0.71 -1.58; N 2.20 -0.84 0.79; Ti -1.23 -0.43 2.19; N 0.15 -2.34 -1.09; N -2.49 -0.81 0.68; N -1.41 1.63 1.69; Ti 2.55 1.06 -0.02; Ti 0.36 -0.90 -2.62; Ti 0.06 2.66 0.85; Ti -0.65 1.82 -2.05; Ti -1.44 -2.46 0.07; C -1.51 -0.11 -2.51; N -0.23 -2.31 1.86; Ti 2.04 -2.35 -0.49; C 0.55 0.06 3.23; Ti 1.42 -1.60 2.59; Ti -3.09 1.18 0.64"}, "highest_saddle": {"neighbours_Å": "C 1.43, C 1.52, Ti 1.87, Ti 1.95", "charge_e": 0.01, "cell's_moment_μB": {"with_the_guest": 0.0, "glass_alone": 0.0}, "wavenumbers_per_cm": "1298i, 1044, 1812", "partial_volume_Å³": 5.1, "estimated_change_at_a_relaxed_volume_eV": -0.01, "host's_largest_move_Å": "Ti 0.45", "without_the_guest": "the glass relaxes back", "atoms_near": "C -0.57 1.18 0.57; C 0.03 -1.36 -0.69; Ti -0.52 0.57 -1.70; Ti 1.08 -0.46 1.55; C -1.36 -1.39 -1.07; C -0.97 0.78 1.91; C -0.89 -0.55 2.40; Ti -2.43 -0.55 0.94; C 1.01 -1.64 -1.85; N 2.21 0.51 -1.55; N 2.14 1.42 1.27; N 2.60 -1.11 0.60; Ti 1.03 2.76 0.31; C 1.99 -0.64 -2.25; C -0.23 2.69 -1.55; Ti 1.66 -2.82 0.09"}, "total_energies_over_the_lowest_site's_on_the_searches'_settings_eV": {"an_even_sample_of_the_places": [["1 N, 2 Ti", 0.59], ["1 N, 3 Ti", 0.88], ["1 N, 2 Ti", 1.09], ["1 C, 2 Ti", 1.19], ["1 N, 2 Ti", 1.4], ["1 N, 3 Ti", 1.5], ["1 C, 2 Ti", 1.54], ["1 N, 3 Ti", 1.66], ["1 C, 2 Ti", 2.14], ["1 N, 3 Ti", 2.36]], "one_period_of_the_chain": [{"from": "1 C, 3 Ti", "site_eV": 1.37, "jump_Å": 1.6, "through": "2 C, 2 Ti", "converged_saddle_eV": 1.75}, {"from": "1 C, 2 Ti", "site_eV": 1.08, "jump_Å": 1.5, "through": "1 C, 3 Ti", "top_eV": 1.11}, {"from": "1 C, 2 Ti", "site_eV": 0.91, "jump_Å": 1.7, "through": "2 C, 1 Ti", "top_eV": 1.35}, {"from": "1 C, 2 Ti", "site_eV": 0.41, "jump_Å": 2.4, "through": "1 C, 3 Ti", "top_eV": 1.4}, {"from": "1 C, 3 Ti", "site_eV": 1.1, "jump_Å": 1.5, "through": "1 C, 5 Ti", "top_eV": 1.46}, {"from": "3 Ti", "site_eV": 0.59, "jump_Å": 1.8, "through": "1 N, 2 Ti", "top_eV": 1.47}, {"from": "1 N, 4 Ti", "site_eV": 1.12, "jump_Å": 1.2, "through": "1 N, 3 Ti", "top_eV": 1.39}, {"from": "1 C, 3 Ti", "site_eV": 1.05, "jump_Å": 1.7, "through": "1 C, 2 Ti", "top_eV": 1.67}]}}}}, "run_times": ["r²SCAN relaxation of the glass alone, in VASP, 3 runs (120 atoms): 611 to 704 s each on 16 vCPUs (AMD EPYC).", "a map of the guest's sites and hops on the learned potential PET-MAD-S 1.6, 3 runs (121 atoms): 2,192 to 3,733 s each on 32 vCPUs (AMD EPYC, Intel Xeon).", "r²SCAN single points, relaxations and vibrations at the guest's sites, in VASP, 3 runs (121 atoms): 1,823 to 2,717 s each on 32 vCPUs (AMD EPYC, Intel Xeon).", "final r²SCAN single point without spin, in VASP, 9 runs (120 to 121 atoms): 763 to 1,674 s each on 32 vCPUs (AMD EPYC, Intel Xeon).", "final r²SCAN single point with spin, in VASP, 3 runs (120 atoms): 2,010 to 3,174 s each on 32 vCPUs (AMD EPYC).", "r²SCAN single points with and without spin, in VASP, 6 runs (121 atoms): 532 to 792 s each on 16 vCPUs (AMD EPYC, Intel Xeon).", "final PBEsol single point without spin, in VASP, 9 runs (120 to 121 atoms): 318 to 484 s each on 32 vCPUs (AMD EPYC, Intel Xeon).", "final RPBE single point without spin, in VASP, 9 runs (120 to 121 atoms): 384 to 691 s each on 32 vCPUs (AMD EPYC, Intel Xeon).", "r²SCAN relaxation of the glass with its guest taken out, in VASP, 6 runs (120 atoms): 590 to 1,273 s each on 16 vCPUs (AMD EPYC, Intel Xeon).", "r²SCAN single points, saddles and vibrations along the guest's chains of hops, in VASP, 3 runs (121 atoms): 3,176 to 15,809 s each on 32 vCPUs (AMD EPYC, Intel Xeon).", "r²SCAN single points of the guest's gas or crystal, in VASP (2 atoms): 302 s on 16 vCPUs (AMD EPYC).", "PBEsol single points of the guest's gas or crystal, in VASP (2 atoms): 202 s on 16 vCPUs (AMD EPYC).", "RPBE single points of the guest's gas or crystal, in VASP (2 atoms): 217 s on 16 vCPUs (AMD EPYC)."]}